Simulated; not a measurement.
{"formula": "CsSCN", "space_group": "Pnma", "property": "relaxed structure and ground state", "method": {"name": "r²SCAN0", "program": "dft", "in_general": "The crystal is relaxed with density functional theory in a plane-wave PAW code, using r²SCAN0, a hybrid of r²SCAN with a quarter of exact exchange, with spin. DFT starts from a learned potential's guess (PET-MAD or PET-OMat) where that lies near the starting structure, and from the starting structure too where the guess goes far. A few collinear magnetic orders are tried wherever a moment survives, and the relaxation keeps the starting symmetry unless such an order lowers it. All this is at 0 K, for perfectly ordered crystals, without zero-point energy, spin–orbit coupling, a Hubbard U or long-range dispersion forces. Here r²SCAN relaxes each crystal first and searches its magnetic orders. r²SCAN0 then relaxes it again on a coarser k-mesh, and its energy is corrected to the usual mesh by the change that r²SCAN shows between the two. In HSE06, where we tested it, that leaves an error of about 2 meV per atom in an insulator, and up to 20 in a metal. Where both functionals give a crystal no moments and a gap of over 0.15 eV, and r²SCAN shows that the coarser mesh displaces its structure, that is corrected in the same way."}, "structure": {"cell": {"a": 8.046, "b": 6.307, "c": 8.38}, "sites": [["Cs", "4c", 0.1758, 0.25, 0.1077], ["C", "4c", 0.1738, 0.25, 0.5599], ["N", "4c", 0.286, 0.25, 0.4716], ["S", "4c", 0.0203, 0.25, 0.687]], "relaxed_in": "r²SCAN0", "starting_structure": "a calculated one from the Materials Project", "before_relaxation": {"space_group": "Pnma", "cell": {"a": 8.129, "b": 6.44, "c": 8.51}, "sites": [["Cs", "4c", 0.1805, 0.25, 0.1048], ["C", "4c", 0.1735, 0.25, 0.5589], ["N", "4c", 0.285, 0.25, 0.4678], ["S", "4c", 0.0241, 0.25, 0.6874]]}}, "values": {"volume_Å3_per_atom": 26.58, "density_g_per_cm3": 2.98, "formation_energy_eV_per_atom": -0.551, "band_gap_eV": 6.53, "least_direct_gap_eV": 6.53, "magnetic_order": "none"}, "notes_on_the_results": {"notes": ["Relaxed CsSCN: space group Pnma, 16 atoms in the primitive cell, 26.58 Å³ per atom, 2.98 g/cm³", "Neighbours: Cs has 4 N (1 at 3.18, 1 at 3.21 and 2 at 3.37 Å), 3 C (2 at 3.40 and 1 at 3.79 Å) and 4 S (1 at 3.71, 1 at 3.74 and 2 at 3.92 Å) [2 more S at 4.05 Å]. C has 1 N at 1.17 Å, 1 S at 1.63 Å (N–C–S 179°) and 2 Cs at 3.40 Å. N has 1 C at 1.17 Å and 4 Cs (1 at 3.18, 1 at 3.21 and 2 at 3.37 Å). S has 1 C at 1.63 Å and 4 Cs (1 at 3.71, 1 at 3.74 and 2 at 3.92 Å).", "Formation energy: −0.551 eV per atom, from bcc Cs (space group Im-3m), graphite (space group P6_3/mmc), N₂ molecules and orthorhombic S₈ (space group Fddd).", "Magnetism: no moments.", "r²SCAN had relaxed the crystal to 26.71 Å³ per atom.", "Band gap (r²SCAN0): 6.53 eV, direct, at a point near k = (0.01, 0.25, 0.5). The valence bands are as high at the zone-boundary point k = (0, 0.5, 0.5), to within 0.01 eV. On this structure r²SCAN's gap is 4.81 eV, and direct. Here k is in the reciprocal axes of the conventional cell."]}, "run_times": {"this_calculation": ["r²SCAN single point, 4 runs (16 atoms): from 5 s (8 k-points) to 16 s (24 k-points, spin-polarised) on 4 vCPUs (Intel Xeon), summing to 45 s.", "r²SCAN relaxation (16 atoms, 24 k-points, 5 steps): 12 s on 4 vCPUs (Intel Xeon).", "r²SCAN0 relaxation (16 atoms, 8 k-points, 6 steps): 59 s on 16 vCPUs (AMD EPYC).", "r²SCAN single point with band energies, 2 runs (16 atoms, 24 k-points): 5 s (bands at 31 k-points) and 6 s (bands at 58 k-points) on 16 vCPUs (AMD EPYC).", "r²SCAN single point with band energies (16 atoms, 24 k-points, bands at 20 k-points): 13 s on 4 vCPUs (Intel Xeon).", "r²SCAN0 single point with band energies (16 atoms, 3×3×3 k-mesh, bands at 2 k-points): 15 s on 16 vCPUs (AMD EPYC).", "Together these used 27 vCPU-minutes."]}}